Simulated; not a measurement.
{"formula": "ZnSb", "space_group": "Imm2", "property": "plasma frequency and Fermi velocity", "method": {"name": "r²SCAN+rVV10", "program": "The DFT code and BoltzTraP2 26.3.1", "known_error": "In our tests on 28 metals, its plasma frequencies missed the measured ones by 13% in the median and were mostly too high, most of all in the magnets Fe and FeSn, at 1.7 and 2.6 times the measured."}, "notes": ["BoltzTraP2 interpolated the bands from 638 irreducible k-points. The sums over the Fermi surface are at 300 K, without spin–orbit coupling. The plasma frequency is Drude's, unscreened. All electrons are taken to have one mean free path λ, which isn't calculated. Correlations that make electrons heavier are left out."], "caution": "The crystal's structure or ground state is in some doubt; see the notes after the results.", "values": {"plasma_frequency_eV": 5.29, "rms_fermi_velocity_1e5_m_per_s": 10.4, "resistivity_times_mean_free_path_1e-16_ohm_m2": 21.3, "lowest_plasma_frequency_eV": 1.9, "highest_plasma_frequency_eV": 8.38, "resistivity_times_mean_free_path_along_best_axis_1e-16_ohm_m2": 10.2, "resistivity_times_mean_free_path_along_worst_axis_1e-16_ohm_m2": 89.2}, "structure": {"cell": {"a": 3.196, "b": 4.476, "c": 7.091}, "sites": [["Zn", "2a", 0, 0, 0], ["Sb", "2b", 0, 0.5, 0.189]], "relaxed_in": "r²SCAN+rVV10", "starting_structure": "a calculated one from the Alexandria database"}, "ground_state": {"method": "r²SCAN+rVV10", "program": "dft", "energy_above_hull_meV_per_atom": 39, "magnetic_order": "none"}, "notes_on_the_results": {"notes": ["The plasma frequency is 8.38 eV along a, 3.18 along b and 1.90 along c, with a root mean square of 5.29. On their own k-mesh, these sums have 0.25 states per eV and atom at the Fermi level.", "The resistivity times λ is 10.2 × 10⁻¹⁶ Ω m² along a, 32.2 along b and 89.2 along c, with a harmonic mean of 21.3.", "The remaining notes are on the crystal's structure and ground state.", "The crystal lies 39 meV per atom above another structure of this formula, a measured one (COD 9008882) in space group Pbca."]}, "run_times": {"this_property": ["r²SCAN+rVV10 single point with band energies, 3 runs (2 atoms, 864 k-points): from 12 s (bands at 249 k-points) to 15 s (bands at 638 k-points) on 4 vCPUs (Intel Xeon), summing to 40 s.", "BoltzTraP2, band interpolation and Boltzmann transport, 2 runs (2 atoms, 3 bands): 7 s (249 irreducible k-points) and 7 s (638 irreducible k-points) on 4 vCPUs (Intel Xeon).", "Together these used 3.6 vCPU-minutes."]}}